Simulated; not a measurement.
{"formula": "KLiBeF4", "space_group": "P6_3", "property": "surface energy and band edges", "of": {"face": "(1 0 -1 0)", "termination": "half a plane of K, with F at 0.17 Å beneath it as cut"}, "method": {"name": "r²SCAN on a slab", "program": "dft"}, "notes": ["The cut leaves half of one plane on each side, and a face that ends in a whole plane can have very different values.", "The cut breaks 20.9 K–F (2.78 to 2.90 Å) and 4.6 Li–F (1.83 Å) bonds per nm², for the two new faces together.", "The slab is bare and stoichiometric. A learned potential (PET-OMat) chose its cut and starting positions, from which r²SCAN relaxed it, with its middle held.", "The remaining notes are on the crystal's structure and ground state.", "The gap of a halide in r²SCAN is typically 25 to 35% too narrow, by our tests."], "caution": "Some of these results are doubtful; see the notes after them.", "structure": {"cell": {"a": 5.016, "c": 8.602}, "sites": [["K", "2a", 0, 0, 0], ["Li", "2b", "1/3", "2/3", 0.1949], ["Be", "2b", "1/3", "2/3", 0.8028], ["F", "2b", "1/3", "2/3", 0.9832], ["F", "6c", 0.0395, 0.6654, 0.7472]], "relaxed_in": "r²SCAN", "starting_structure": "a calculated one from the Materials Project", "slab": {"atoms": 140, "thickness_A": 21.7, "surface_cell": {"a": 8.6, "b": 10.03, "gamma": 90.0}}}, "values": {"surface_energy_J_per_m2": null, "ionisation_energy_eV": null, "electron_affinity_eV": null}, "ground_state": {"method": "r²SCAN", "program": "dft", "energy_above_hull_meV_per_atom": 0, "magnetic_order": "none"}, "notes_on_the_results": {"notes": ["Those differ slightly, which adds to the error of any difference between the runs, and can by itself fail a check.", "More than 3.5 Å below the face, neighbouring atoms move 0.5 Å against each other as the slab relaxes, so it may no longer be a piece of this crystal. So its figures are unreliable, and none is given as a value."], "on_the_method": {"known_error": "None applies, since it gives no value."}}, "run_times": {"this_property": ["The learned potential PET-OMat, first guess at the structure, which DFT may not use (14 atoms): 8 s on 4 vCPUs (AMD EPYC).", "The learned potential PET-OMat, screening and relaxations of candidate slabs, 5 runs (at most 128 atoms): from 2.1 min (1 face) to 9.2 min (14 faces) on 16 vCPUs, summing to 18 min.", "r²SCAN single point (42 atoms, 16 k-points, cell with vacuum): 61 s on 4 vCPUs (Intel Xeon).", "r²SCAN single point (42 atoms, 121 k-points, cell with vacuum): 56 s on 16 vCPUs (Intel Xeon).", "r²SCAN single point, 7 runs: from 7 s (14 atoms, 48 k-points) to 1.9 min (84 atoms, 6 k-points, cell with vacuum) on 4 vCPUs, summing to 3.1 min.", "r²SCAN single point, 15 runs: from 10 s (14 atoms, 968 k-points) to 5.3 min (84 atoms, 55 k-points, cell with vacuum) on 16 vCPUs, summing to 15 min.", "r²SCAN relaxation in a fixed cell, 6 runs (cell with vacuum): from 17 s (42 atoms, 8 k-points, 6 steps) to 79 s (140 atoms, 4 k-points, 9 steps) on 16 vCPUs, summing to 4.3 min.", "r²SCAN single point with band energies, 3 runs (cell with vacuum): from 44 s (98 atoms, 9 k-points, bands at 16 k-points) to 1.9 min (140 atoms, 6 k-points, bands at 14 k-points) on 16 vCPUs, summing to 3.8 min.", "r²SCAN single point with band energies (14 atoms, 48 k-points, bands at 1 k-point): 7 s on 4 vCPUs (Intel Xeon).", "HSE06 single point with band energies (14 atoms, 48 k-points, bands at 2 k-points): 9 s on 16 vCPUs (AMD EPYC).", "HSE06 single point (42 atoms, 6 k-points, cell with vacuum): 35 s on 16 vCPUs (Intel Xeon).", "Together these used 12 vCPU-hours.", "These runs were for 8 cuts of its faces together."]}}